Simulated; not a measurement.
{"formula": "LaNiAl3", "space_group": "I4mm", "property": "Bader charges", "method": {"name": "r²SCAN, with Bader's analysis of the density", "program": "our DFT code", "known_error": "In our tests on over 100 crystals, our DFT code's and VASP's mean charges of an element differed by 0.01 e in the median, and by about 0.3 e at most, in perchlorates, where our DFT code's match a calculation with all the electrons."}, "notes": ["Sites are numbered by element in the order of the structure's list, and are given only where an element's atoms differ by 0.05 e or more.", "A Bader charge is not an oxidation state: in a salt it's usually smaller, and in an alloy it also counts how the atoms share the space.", "Our own script averages the atoms' charges, and gives any maximum of the density on a bond between two like atoms of a non-metal or metalloid to those atoms.", "Electrons between the atoms, as in an electride, count as an atom's unless the density has a maximum there."], "caution": "The crystal's structure or ground state is in some doubt; see the notes after the results.", "values": {"mean_charges_e": {"La": 1.38, "Ni": -2.59, "Al": 0.4}, "charges_of_unlike_sites_e": {"Al1": -0.26, "Al2": 0.73}, "mean_basin_volumes_Å3": {"La": 22.3, "Ni": 26.5, "Al": 15.8}}, "structure": {"cell": {"a": 4.284, "c": 10.494}, "sites": [["La", "2a", 0, 0, 0], ["Ni", "2a", 0, 0, 0.3623], ["Al", "2a", 0, 0, 0.5893], ["Al", "4b", 0, 0.5, 0.2543]], "relaxed_in": "r²SCAN", "starting_structure": "a calculated one from the Open Quantum Materials Database"}, "ground_state": {"method": "r²SCAN", "program": "our DFT code", "energy_above_hull_meV_per_atom": 46, "magnetic_order": "none"}, "notes_on_the_results": {"notes": ["The remaining notes are on the crystal's structure and ground state.", "Another structure of this formula, one built by analogy with a form of SmNiAl₃, in space group Pnma, lies 9 meV per atom below the crystal."]}, "run_times": {"this_property": ["Our DFT code, r²SCAN single point with Bader charges (5 atoms, 864 k-points): 29 s on 4 vCPUs (Intel Xeon)."]}}